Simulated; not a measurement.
{"formula": "MnRhSb6", "space_group": "C2/m", "property": "magnetic moments under pressure", "method": {"name": "r²SCAN+rVV10, from cells of slightly less and more volume with the shape and atoms relaxed, at 0 K", "program": "dft", "known_error": "In our tests of r²SCAN on three strongly magnetic metals, the net moment's fall with pressure was within 12% of the measured one in two of them, but three times too small in YFe₂, and in 29 crystals whose d ln m/d ln V was 1 or more, another meta-GGA found no magnetic order in half, and typically differed by a factor of two in the rest."}, "notes": ["The values leave out spin–orbit coupling.", "The remaining notes are on the crystal's structure and ground state.", "r²SCAN+rVV10 can give a metal moments that are too large, or that the real one lacks, and can choose the wrong order."], "values": {"log_moment_slope_with_log_volume": 1.72, "hydrostatic_bulk_modulus_GPa": 67.2}, "structure": {"cell": {"a": 13.189, "b": 9.346, "c": 9.371, "beta": 134.76}, "sites": [["Mn", "4e", 0.25, 0.25, 0], ["Rh", "4f", 0.25, 0.25, 0.5], ["Sb", "4i", 0.1535, 0, 0.807], ["Sb", "4i", 0.1639, 0, 0.5109], ["Sb", "8j", -0.0021, 0.3461, 0.6567], ["Sb", "8j", 0.1537, 0.1592, 0.1571]], "relaxed_in": "r²SCAN+rVV10", "starting_structure": "a calculated one from the Alexandria database"}, "ground_state": {"method": "r²SCAN+rVV10", "program": "dft", "energy_above_hull_meV_per_atom": 42, "magnetic_order": "antiferromagnetic"}, "notes_on_the_results": {"notes": ["With 2% less and more volume (steps of 0.02 in ln V), and the shape and atoms relaxed, in the same magnetic order, the pressure changes by +1.42 and −1.27 GPa, which is a bulk modulus of 67.2 GPa. Each 1% of volume changes a by 0.31%, b by 0.32% and c by 0.34%, and the angles too.", "The integral of the spin density's size, which is 0.53 μB per atom, changes by −3.50% when squeezed and by +3.38% when stretched, so d ln m/d ln V is 1.72."]}, "run_times": {"this_property": ["r²SCAN+rVV10 relaxation in a fixed cell, 7 runs (16 atoms, 6×6×6 k-mesh, spin-polarised): from 2.2 min (1 step) to 6.8 min (5 steps) on 16 vCPUs (Intel Xeon), summing to 30 min."]}}